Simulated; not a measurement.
{"formula": "YbFeO3", "space_group": "Pnma", "property": "band gap", "method": {"name": "HSE06, without phonons or spin–orbit coupling", "program": "dft", "known_error": "In our tests on 44 magnetic insulators of 3d metals, HSE06 missed the measured gap, mostly an edge of absorption, by 0.7 eV on average, and was usually too wide."}, "notes": ["HSE06 can hold up moments and open a false gap in a compound that is really a metal, as many with one d electron or a mixed valence are.", "Excitations within a partly filled d shell can absorb light far below this gap.", "Spin–orbit coupling, which is left out, splits a partly filled f shell, and may change this gap markedly.", "Coordinates of k are in the reciprocal axes of the conventional cell.", "The remaining notes are on the crystal's structure and ground state.", "A real form can lie above another if it is made at high pressure or temperature. DFT can also misrank two forms, as r²SCAN puts rutile above anatase, and hcp Co above bcc.", "r²SCAN binds trivalent Yb too weakly, by about 0.6 eV for each Yb atom beyond its usual error, and divalent YbCl₂ by 0.4, in our tests against measurement. It also puts Yb's filled 4f levels too high, which narrows the gap of a compound of divalent Yb or closes it.", "r²SCAN+U can choose the wrong magnetic order, or give one to a crystal that really has none."], "caution": "The crystal's structure or ground state is in some doubt; see the notes after the results.", "structure": {"cell": {"a": 5.561, "b": 7.58, "c": 5.237}, "sites": [["Yb", "4c", 0.0703, 0.25, 0.4783], ["Fe", "4a", 0, 0, 0], ["O", "4c", 0.4537, 0.25, 0.6215], ["O", "8d", 0.1947, 0.5624, 0.691]], "relaxed_in": "r²SCAN+U (U = 2.5 eV on Fe)", "starting_structure": "a measured one from the Crystallography Open Database"}, "values": {"band_gap_eV": 3.66, "gap_type": "direct", "valence_top_at": "zone-boundary point k = (0, 0.5, 0.5)", "conduction_bottom_at": "zone-boundary point k = (0, 0.5, 0.5)", "least_direct_gap_eV": 3.66, "band_gap_with_spin_orbit_eV": null, "sizes_of_the_largest_moments_within_atomic_spheres_μB": {"Fe": 3.98, "Yb": 0.99}}, "measured": ["Measured: optical gap 2.1 eV (orthorhombic)."], "ground_state": {"method": "r²SCAN+U", "program": "dft", "energy_above_hull_meV_per_atom": 16, "band_gap_eV": 0.57, "band_gap_with_spin_orbit_eV": 0.58, "magnetic_order": "antiferromagnetic", "kind_of_order_is_decided_in_this_method": false}, "notes_on_the_results": {"notes": ["HSE06 with spin–orbit coupling isn't set up here for magnets. The change that the coupling makes in r²SCAN+U would leave a gap of 3.66 eV, but what it does to this partly filled shell there needn't hold in HSE06.", "The remaining notes are on the crystal's structure and ground state.", "The crystal lies 16 meV per atom above another structure of this formula, one built by analogy in space group P6_3cm.", "The magnetic order is undecided, since the lowest states are too close to rank with confidence.", "The gap depends on the order: in r²SCAN+U and on the same k-points, another state, with a net moment of 1.0 μB per formula unit, has a gap that is 0.07 eV narrower.", "In its magnetic order, a distortion shifts atoms by up to 0.03 Å, which is averaged out in the structure that is given."]}, "run_times": {"this_property": ["HSE06 single point with band energies (20 atoms, 32 k-points, bands at 3 k-points, spin-polarised): 17 min on 16 vCPUs (AMD EPYC)."]}}